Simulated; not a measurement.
{"formula": "Cd2ZnO3", "space_group": "Imm2", "property": "electronic permittivity and Born charges", "method": {"name": "HSE06 perturbation theory, with the ions held, on the structure from r²SCAN", "program": "dft", "known_error": "In our tests of HSE06 on 19 crystals without moments, the electronic permittivity was typically 2% from the measured one, and at worst 35% too low."}, "notes": ["The structure's stability wasn't tested in HSE06.", "The remaining notes are on the crystal's structure and ground state.", "The gap of an oxide of Zn, Cd, In or tetravalent Sn in r²SCAN is often half the real one."], "caution": "Some of these results are doubtful; see the notes after them.", "structure": {"cell": {"a": 3.42, "b": 10.414, "c": 4.924}, "sites": [["Cd", "4d", 0, 0.3369, 0], ["Zn", "2a", 0, 0, 0.0044], ["O", "2b", 0, 0.5, 0.7157], ["O", "4d", 0, 0.1548, 0.7773]], "relaxed_in": "r²SCAN", "starting_structure": "a calculated one from the Alexandria database"}, "values": {"electronic_permittivity": null, "refractive_index": null, "principal_refractive_indices": null, "birefringence": null, "reflectance_below_the_gap": null, "electronic_polarisability_Å3_per_formula_unit": null, "electronic_permittivity_tensor": null, "born_charges_e": null}, "ground_state": {"method": "r²SCAN", "program": "dft", "energy_above_hull_meV_per_atom": 77, "magnetic_order": "none"}, "notes_on_the_results": {"notes": ["The numbers that follow are only as calculated, and are too unsure to count as results. The response to a field didn't converge with the k-points of our usual mesh, nor with those of a finer one.", "Electronic permittivity ε∞, with the ions held: 4.44 along a, 4.55 along b and 4.52 along c, with a mean of 4.51. Well below the gap and above the vibrations, the mean gives a refractive index of 2.123, and the birefringence is 0.026.", "Born charges in e, as means over directions: Cd +2.27, Zn +2.18, O1 −2.25, O2 −2.24.", "Where the gap without exact exchange is narrow or closed, as it is here, HSE06's electronic permittivity can be far off."]}, "run_times": {"this_property": ["HSE06 single point (6 atoms, 120 k-points): 23 s on 16 vCPUs (AMD EPYC).", "HSE06 DFPT permittivity and Born charges with their ground state (6 atoms, 120 k-points): 3.4 h on 16 vCPUs (AMD EPYC).", "HSE06 DFPT permittivity and Born charges with their ground state (6 atoms, 384 k-points): 17 min on 32 vCPUs (AMD EPYC).", "Together these used 63 vCPU-hours."]}}